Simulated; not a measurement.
{"formula": "InAl2P3", "space_group": "Cc", "property": "point defect", "of": {"defect": "Mg on Al's site", "site": ["Al", "4a", 0.0007, 0.2535, 0.5006]}, "method": {"name": "HSE06 supercell at one k-point, with the atoms held where r²SCAN left them after a search in PBEsol, and corrected for its size", "program": "VASP 6.6.1, with our DFT code for the band gap and the permittivities, and pydefect 0.10.1 for the correction", "known_error": "Only two deep acceptors' levels were checked, which were 0.06 and 0.13 eV deeper than measured."}, "notes": ["Only the nearest neighbours are listed, so longer bonds may be left out.", "A shallow level's depth isn't the hybrid's own, since the model takes its mass and permittivity from the study in r²SCAN.", "The remaining notes are on the crystal's structure and ground state.", "The gap in r²SCAN is typically 20 to 30% too narrow, by our tests."], "caution": "Some of these results are doubtful; see the notes after them.", "structure": {"cell": {"a": 6.87, "b": 11.917, "c": 6.865, "beta": 109.34}, "sites": [["In", "4a", 0, 0.0863, 0], ["Al", "4a", 0.0002, 0.4172, 1], ["Al", "4a", 0.0007, 0.2535, 0.5006], ["P", "4a", 0.1067, 0.4179, 0.3672], ["P", "4a", 0.1331, 0.2609, 0.869], ["P", "4a", 0.137, 0.093, 0.3906]], "relaxed_in": "r²SCAN", "starting_structure": "a calculated one from the Alexandria database"}, "values": {"host_band_gap_eV": 2.32, "stable_charges": [0, -1], "transition_levels": [{"charges": "0/-1", "above_valence_band_eV": 0.07, "below_conduction_band_eV": 2.25, "kind": "shallow acceptor"}]}, "ground_state": {"method": "r²SCAN", "program": "our DFT code", "energy_above_hull_meV_per_atom": 3, "magnetic_order": "none"}, "notes_on_the_results": {"notes": ["Charges from +1 to −1 were calculated, in a supercell of 48 atoms whose images lie 10.5 Å apart. There, at one mean-value k-point, away from Γ, VASP relaxed ten defect structures with PBEsol, and then, with r²SCAN, the best at each charge that the defect held. A relaxation stops, often at its first step in the second functional, once it is predicted to gain under 4 meV more in the first or 8 meV in the second, and that gain is counted. One that runs out of steps may have up to 50 meV left. The size correction (after Kumagai and Oba) uses a static permittivity of 10.4 to 10.5 by axis. Of two sites it is on the one that is lowest at a charge of −1, by 0.06 eV in PBEsol. Its other charges were started only there, and on another site its levels may differ.", "VASP then ran HSE06 on two of the defect's structures and on the perfect cell, with the atoms held. Those are the states that were stable in r²SCAN or might become so, and the hybrid hasn't tested any other charge. The valence-band top is the perfect cell's highest level, moved by r²SCAN's step from its k-point to the true top, and the gap of 2.3 eV is HSE06's by our DFT code.", "As the Fermi level rises through the gap, the defect's charge goes from 0 to −1. (0/−1) is shallow: no deeper state of its hole was found, and a hydrogen-like model with a calculated band mass of 0.53 free-electron masses binds it by roughly 0.065 eV. No positive state was found to be stable in the gap.", "Counting from the valence-band top, the study from r²SCAN's energies, in the same gap, has (0/−1) shallow, about 0.065 eV from the valence-band top by a hydrogen-like model.", "At a charge of −1, it has 4 P at 2.46 to 2.49 Å, where Al had 4 P at 2.36 to 2.39 Å.", "In HSE06 some of the charge is in a band at a charge of 0, so that state is left out.", "These further numbers aren't settled. A state at a charge of 0 isn't counted, since some of the charge is in a band. If it is counted, then by HSE06's own states, at 0 and −1, (0/−1) lies 0.29 eV above the valence-band top. The energy of so spread a hole depends on the cell. At its one k-point, the perfect crystal's highest filled level lies 0.06 eV below the valence-band top, and the hole gains up to 0.12 eV by exchange with itself."]}, "run_times": {"this_property": ["Our DFT code, r²SCAN single point (12 atoms, 36 k-points): 9 s on 4 vCPUs (Intel Xeon 6975P-C).", "Our DFT code, HSE06 single point (12 atoms, 36 k-points): 42 s on 16 vCPUs (AMD EPYC).", "Our DFT code, r²SCAN single point with band energies (12 atoms, 80 k-points, bands at 4 k-points): 13 s on 4 vCPUs (Intel Xeon Platinum 8375C).", "Our DFT code, r²SCAN DFPT Γ-point phonons, permittivity and Born charges with their ground state (12 atoms, 4×4×4 k-mesh, 6×6×6 k-mesh for the density and further k-points of its own for the field's response): 7 s on one H100 GPU.", "pydefect, finite-size charge corrections, 10 runs: 2 to 3 s each on 4 vCPUs, summing to 21 s.", "Its runs, timed or not, include those on the perfect crystal, and the semilocal search for the defect's structures."]}}